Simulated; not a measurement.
{"formula": "TiNb2Si6", "space_group": "C222", "property": "relaxed structure and formation energy", "method": {"name": "r²SCAN", "program": "dft", "known_error": "On alloys and other crystals with few anions or none in our tests, it missed measured formation enthalpies by 0.05 eV per atom and volumes by 1.5% on average. Its competing phases and elements may have used one too. Put on one zero, their energies agreed within 0.13 meV per atom in nine of ten, but about one magnetic run in fifty ended in another state."}, "notes": ["A learned potential took the relaxation's first steps, and DFT finished it. No distortion of lower symmetry was looked for, except any that an order of spins or orbitals brings, so the crystal may be unstable against one.", "The hull is built from a list of measured and predicted phases of these elements, in the same method. Most of those were relaxed by a learned potential and then loosely by DFT, which in a few left the potential's cell as it was.", "In our tests the cohesive energies of 22 transition metals missed by 0.4 eV per atom on average, and a compound carries its elements' errors in proportion.", "The states at the Fermi level are averaged over about 0.1 eV.", "A label such as Si1 counts that element's sites, in the structure's order.", "The formation energy is relative to ω-Ti (lower in r²SCAN than its usual form), bcc Nb and diamond Si.", "The TiSi₂ in the mixture lies 23 meV per atom below its usual form, which is in space group Fddd (COD 1532210).", "Our list of phases has no other structure of this formula, so none was compared."], "values": {"formation_energy_eV_per_atom": -0.539, "energy_above_hull_meV_per_atom": 0, "cohesive_energy_eV_per_atom": 5.6, "band_gap_eV": 0.0, "states_at_fermi_level_per_eV_per_atom": 0.23, "unenhanced_sommerfeld_coefficient_mJ_per_K2_per_mol_of_atoms": 0.55, "density_g_per_cm3": 5.16, "volume_Å3_per_atom": 14.38, "magnetic_order": "none", "dimensions_of_bonding": 3, "is_polar": false, "nearest_neighbours_Å": {"Si–Si": 2.54, "Ti–Si": 2.58, "Nb–Si": 2.61}, "neighbours": {"Ti": "10 Si (4 at 2.58, 4 at 2.70 and 2 at 2.85 Å) and 4 Nb at 3.24 Å", "Nb": "10 Si at 2.61 to 2.79 Å, 2 Nb at 3.24 Å and 2 Ti at 3.24 Å", "Si1": "5 Si (2 at 2.54, 1 at 2.57 and 2 at 2.85 Å), 2 Nb at 2.61 Å and 3 Ti (2 at 2.70 and 1 at 2.85 Å)", "Si2": "5 Si at 2.54 to 2.81 Å, 1 Ti at 2.58 Å and 4 Nb at 2.62 to 2.79 Å"}, "lowest_mixture_of_other_formulas": [{"formula": "NbSi2", "space_group": "P6_422", "share_of_atoms": 0.667, "formation_energy_eV_per_atom": -0.535, "structure_is_from": "the Materials Project"}, {"formula": "TiSi2", "space_group": "Cmcm", "share_of_atoms": 0.333, "formation_energy_eV_per_atom": -0.547, "structure_is_from": "the Materials Project"}], "energy_above_that_mixture_meV_per_atom": 0}, "structure": {"cell": {"a": 4.758, "b": 8.277, "c": 6.57}, "sites": [["Ti", "2a", 0, 0, 0], ["Nb", "4k", 0.25, 0.25, 0.6669], ["Si", "4g", 0, 0.3447, 0], ["Si", "8l", 0.2438, 0.42, 0.3313]], "relaxed_in": "r²SCAN", "before_relaxation": {"source": "a calculated one from the Alexandria database", "space_group": "C222", "cell": {"a": 4.777, "b": 8.302, "c": 6.613}, "sites": [["Ti", "2a", 0, 0, 0], ["Nb", "4k", 0.25, 0.25, 0.6671], ["Si", "4g", 0, 0.3438, 0], ["Si", "8l", 0.2449, 0.4196, 0.3311]]}}, "notes_on_the_results": {"notes": ["The relaxed crystal is itself among the listed phases, one from Alexandria.", "No lower state came from starting with parallel or opposed spins.", "Its electrons could fill whole bands, but these overlap the next by at least 1.78 eV."]}, "run_times": {"relaxation_and_ground_state": ["The learned potential PET-MAD, first guess at the structure, which DFT may not use (9 atoms): 13 s on 4 vCPUs (AMD EPYC).", "r²SCAN single point, 8 runs (9 atoms): from 9 s (240 k-points, light settings) to 21 s (756 k-points) on 4 vCPUs (AMD EPYC), summing to 1.9 min.", "r²SCAN single point, 4 runs (18 atoms, spin-polarised, light settings): from 11 s (120 k-points) to 20 s (144 k-points) on 16 vCPUs (AMD EPYC), summing to 63 s.", "r²SCAN relaxation (9 atoms, 320 k-points, 6 steps): 11 s on 16 vCPUs (AMD EPYC).", "r²SCAN single point with band energies (9 atoms, 384 k-points, bands at 301 k-points): 16 s on 16 vCPUs (AMD EPYC).", "Together these used 32 vCPU-minutes."]}}